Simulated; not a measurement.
{"material": "amorphous Al₅₆Si₁₆Y₁₆B₁₂ oxide", "family": "silicate glasses and oxynitrides", "design": {"base": "Al", "second": "B", "second_percent": 12, "third": "Si", "third_percent": 16, "fourth": "Y", "fourth_percent": 16, "nitrogen": 0}, "nominal_atomic_percent": {"Al": 21.71, "B": 4.65, "O": 61.24, "Si": 6.2, "Y": 6.2}, "method": "One cell of this glass, which learned potentials quenched from the melt and DFT then relaxed. One cell's values scatter about the glass's. Springs kept the hot anions from pairing. So fast a quench leaves more disorder than a real glass has, and the composition may really crystallise or unmix. VASP then calculated the cells in r²SCAN+rVV10 at one k-point, without spin. A cell counts as relaxed if no force is over 0.15 eV/Å. A learned potential proposes how the ions follow a strain or a field, and directions in which it slides are pinned. That can leave one cell's modulus a fifth too high. The moduli are Voigt's averages, an upper bound. Neighbours are counted within 1.32 times the cation's usual distance to its three nearest anions, and their means are over the cations. The mean bond length averages each kind of bond's median. The formation energy is from the elements' crystals and molecules, whose runs had their own cutoff and k-meshes, with no correction. The electrons' responses are plain r²SCAN's. The spectrum is of independent electrons on a finer mesh, with the empty bands raised by HSE06's shift. Tauc's line is fitted where α is 30,000 to 200,000 per cm, and no gap is given where it ends well below the cells' lowest transitions. The index is at 633 nm, from ε∞ in a finite field, with that spectrum's dispersion.", "check_against_measurements": {"summary": "Against measurements on dense films and bulk glasses of oxides and oxynitrides, this method's mean error, and its root-mean-square error in a change, were: density 1% low and 5% (45 cases); Young's modulus 18% low and 21% (29 cases); index 1% high and 3% (34 cases); dielectric constant κ 3% low and 37% (76 cases); Tauc gap 13% low and 23% (31 cases, and 1 with no value). Over amorphous materials of all sorts, they were 1% high and 2% for 50 bond lengths, and 1% high and 13% for 53 coordination numbers. No formation energy or thermal conductivity was compared.", "properties": {"density": {"bar": "met", "least_change_taken_as_resolved": "12%"}, "Young's modulus": {"bar": "missed, with an error in a change of 21% (23% among films), against a bar of 11% and 64% for predicting no change", "least_change_taken_as_resolved": "26%"}, "refractive index": {"bar": "missed, with an error in a change of 4.1% among films, against a bar of 3.5% and 19% for predicting no change", "least_change_taken_as_resolved": "7%"}, "dielectric constant κ": {"bar": "missed, with an error in a change of 37% (45% among films), against a bar of 15% and 90% for predicting no change", "least_change_taken_as_resolved": "45%"}, "Tauc gap": {"bar": "missed, with an error in a change of 23%, against a bar of 9% and 39% for predicting no change", "least_change_taken_as_resolved": "26%"}, "mean bond length": {"bar": "missed, with an error in a change of 2.7% among films, against a bar of 2% and 22% for predicting no change", "least_change_taken_as_resolved": "4%"}, "mean coordination number": {"bar": "missed, with an error in a change of 13% (15% among films), against a bar of 10% and 69% for predicting no change", "least_change_taken_as_resolved": "17%"}}}, "atoms_in_the_cell": {"Al": 22, "B": 4, "O": 60, "Si": 6, "Y": 6}, "density_g_per_cm3": 3.466, "youngs_modulus_gpa": 123.379, "mean_coordination": 4.763, "mean_bond_length_angstrom": 1.882, "formation_energy_ev_per_atom": -3.226, "static_dielectric_constant": 9.694, "refractive_index": 1.705, "tauc_gap_ev": 6.347, "bulk_modulus_gpa": 92.448, "shear_modulus_gpa": 48.286, "electronic_dielectric_constant": 2.864, "hse06_gap_between_levels_at_gamma_ev": 5.789, "failures": [], "structure_from_the_learned_potential": {"cubic_cell_side_angstrom": 10.335, "positions_angstrom": {"Al": [[9.22, 7.598, 7.114], [2.882, 1.698, 9.474], [3.43, 3.494, 4.679], [1.886, 3.988, 0.218], [1.787, 7.974, 3.784], [7.761, 7.531, 1.198], [8.425, 4.882, 2.4], [5.83, 0.099, 8.936], [0.117, 1.369, 0.427], [2.979, 8.97, 9.779], [8.658, 9.544, 9.492], [6.541, 4.332, 4.146], [2.67, 1.312, 1.829], [7.065, 9.647, 3.709], [9.74, 6.857, 3.925], [4.049, 4.951, 7.563], [9.376, 3.802, 5.118], [4.057, 9.963, 4.07], [7.794, 1.866, 2.283], [5.046, 7.343, 9.728], [1.096, 3.603, 3.214], [5.656, 7.104, 3.351]], "B": [[5.395, 1.135, 2.682], [8.704, 3.331, 0.034], [1.425, 8.315, 8.152], [3.224, 6.644, 1.528]], "O": [[4.322, 6.378, 2.453], [4.817, 9.023, 9.165], [1.053, 0.717, 5.894], [4.164, 0.576, 2.466], [8.34, 0.36, 2.926], [3.107, 7.318, 5.115], [2.329, 1.069, 7.945], [1.293, 8.131, 9.549], [8.913, 2.239, 0.9], [7.694, 4.487, 5.622], [0.92, 4.982, 9.342], [0.492, 8.228, 7.215], [3.732, 4.998, 5.875], [2.995, 5.358, 0.799], [6.584, 6.813, 0.036], [5.822, 3.907, 10.204], [1.748, 5.708, 7.036], [5.68, 4.0, 7.711], [1.999, 7.135, 2.159], [0.922, 6.692, 4.807], [6.894, 8.237, 2.558], [0.899, 1.035, 1.92], [9.969, 0.339, 9.458], [9.444, 6.063, 8.003], [2.721, 8.7, 7.925], [1.139, 2.438, 9.761], [4.534, 6.477, 8.274], [7.829, 9.425, 5.253], [6.069, 1.913, 1.818], [0.747, 4.237, 1.609], [3.693, 7.649, 0.507], [4.845, 1.594, 9.068], [8.512, 1.195, 6.719], [5.211, 8.616, 4.286], [10.242, 3.885, 6.782], [3.208, 2.372, 5.934], [2.617, 2.598, 3.182], [8.452, 4.548, 0.629], [9.555, 5.042, 3.846], [3.461, 3.702, 8.761], [6.166, 10.162, 7.203], [5.876, 0.666, 3.883], [8.433, 9.066, 7.748], [3.698, 10.21, 5.819], [2.765, 0.228, 0.174], [9.016, 6.593, 2.133], [8.703, 6.974, 5.45], [10.293, 2.622, 4.203], [2.049, 4.635, 4.339], [7.083, 6.682, 7.315], [8.994, 8.119, 0.105], [7.192, 10.305, 9.944], [10.335, 8.478, 3.507], [6.088, 6.2, 4.894], [5.007, 3.615, 3.902], [3.207, 2.688, 0.705], [7.825, 3.313, 3.293], [6.696, 5.417, 2.676], [2.362, 9.624, 3.647], [8.689, 3.243, 9.04]], "Si": [[5.045, 3.206, 8.986], [7.703, 10.16, 6.667], [7.366, 6.115, 5.864], [2.597, 0.964, 6.348], [2.279, 5.904, 5.429], [0.431, 5.114, 7.792]], "Y": [[0.429, 6.646, 0.62], [4.686, 4.182, 1.746], [4.502, 8.282, 6.624], [0.013, 1.718, 7.712], [7.342, 5.144, 8.939], [0.153, 0.298, 3.893]]}}, "structure_relaxed_by_dft": {"cubic_cell_side_angstrom": 10.327, "positions_angstrom": {"Al": [[9.189, 7.595, 7.105], [2.882, 1.702, 9.473], [3.426, 3.488, 4.668], [1.874, 3.985, 0.23], [1.79, 7.977, 3.793], [7.756, 7.507, 1.201], [8.442, 4.875, 2.405], [5.82, 0.094, 8.939], [0.113, 1.369, 0.423], [2.974, 8.965, 9.774], [8.651, 9.526, 9.487], [6.536, 4.323, 4.139], [2.663, 1.294, 1.837], [7.064, 9.633, 3.701], [9.739, 6.852, 3.929], [4.024, 4.948, 7.551], [9.373, 3.801, 5.137], [4.066, 9.957, 4.063], [7.797, 1.864, 2.265], [5.037, 7.332, 9.723], [1.082, 3.584, 3.225], [5.665, 7.088, 3.346]], "B": [[5.401, 1.141, 2.671], [8.706, 3.346, 0.029], [1.418, 8.312, 8.143], [3.224, 6.642, 1.532]], "O": [[4.329, 6.371, 2.446], [4.811, 9.011, 9.168], [1.053, 0.711, 5.893], [4.168, 0.578, 2.458], [8.333, 0.354, 2.91], [3.114, 7.319, 5.106], [2.332, 1.067, 7.948], [1.292, 8.13, 9.548], [8.914, 2.248, 0.893], [7.686, 4.485, 5.621], [0.913, 4.98, 9.345], [0.472, 8.219, 7.216], [3.739, 4.994, 5.854], [2.985, 5.352, 0.795], [6.573, 6.8, 0.039], [5.82, 3.904, 10.184], [1.772, 5.693, 7.044], [5.672, 4.0, 7.687], [2.002, 7.132, 2.171], [0.925, 6.693, 4.82], [6.898, 8.228, 2.552], [0.89, 1.034, 1.915], [9.962, 0.329, 9.455], [9.433, 6.054, 7.98], [2.718, 8.694, 7.915], [1.134, 2.438, 9.756], [4.53, 6.464, 8.272], [7.824, 9.42, 5.249], [6.072, 1.916, 1.8], [0.739, 4.226, 1.623], [3.684, 7.641, 0.506], [4.838, 1.587, 9.062], [8.492, 1.214, 6.712], [5.223, 8.61, 4.278], [10.253, 3.886, 6.776], [3.204, 2.382, 5.942], [2.599, 2.572, 3.2], [8.45, 4.565, 0.626], [9.556, 5.035, 3.859], [3.457, 3.691, 8.752], [6.153, 10.153, 7.204], [5.881, 0.669, 3.875], [8.418, 9.07, 7.742], [3.7, 10.207, 5.811], [2.762, 0.23, 0.181], [9.021, 6.594, 2.145], [8.686, 6.971, 5.435], [10.264, 2.612, 4.209], [2.039, 4.624, 4.336], [7.081, 6.708, 7.311], [8.979, 8.086, 0.089], [7.19, 10.298, 9.94], [0.005, 8.473, 3.511], [6.066, 6.195, 4.9], [5.0, 3.606, 3.884], [3.194, 2.687, 0.716], [7.812, 3.315, 3.268], [6.711, 5.437, 2.694], [2.369, 9.63, 3.638], [8.69, 3.258, 9.023]], "Si": [[5.047, 3.196, 8.962], [7.689, 10.161, 6.661], [7.349, 6.116, 5.86], [2.6, 0.966, 6.349], [2.285, 5.897, 5.422], [0.439, 5.113, 7.792]], "Y": [[0.443, 6.646, 0.627], [4.691, 4.182, 1.729], [4.506, 8.279, 6.619], [0.008, 1.713, 7.707], [7.338, 5.146, 8.923], [0.15, 0.296, 3.894]]}}, "run_times": ["melt and quench on the learned potential PET-MAD-S 1.6 (with VASP's single points, to correct its pressure), 6 runs (98 to 103 atoms): 5,995 to 6,927 s each on 4 vCPUs (AMD EPYC).", "r²SCAN+rVV10 relaxation in VASP, 6 runs (98 to 103 atoms): 223 to 673 s each on 16 vCPUs (AMD EPYC).", "r²SCAN response to a field in VASP, 4 runs (98 atoms): 747 to 1,406 s each on 16 vCPUs (AMD EPYC).", "r²SCAN+rVV10 force constants in VASP, 4 runs (98 atoms): 347 to 778 s each on 16 vCPUs (AMD EPYC, Intel Xeon).", "r²SCAN+rVV10 elastic constants in VASP, 6 runs (98 to 103 atoms): 492 to 1,066 s each on 16 vCPUs (AMD EPYC, Intel Xeon).", "HSE06 levels in VASP, 4 runs (98 atoms): 121 to 234 s each on 16 vCPUs (AMD EPYC).", "r²SCAN optical spectrum in VASP, 4 runs (98 atoms): 351 to 839 s each on 16 vCPUs (AMD EPYC, Intel Xeon)."]}